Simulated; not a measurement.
{"material": "amorphous Y₇₀Zr₁₆Hf₁₄ oxide", "family": "amorphous high-κ oxides", "design": {"base": "Y", "second": "Hf", "second_percent": 14, "third": "Zr", "third_percent": 16, "fourth": null, "fourth_percent": 0, "nitrogen": 0}, "nominal_atomic_percent": {"Hf": 5.28, "O": 62.26, "Y": 26.42, "Zr": 6.04}, "method": "One cell of this glass, which learned potentials quenched from the melt and DFT then relaxed. One cell's values scatter about the glass's. Springs kept the hot anions from pairing. So fast a quench leaves more disorder than a real glass has, and the composition may really crystallise or unmix. VASP then calculated the cells in r²SCAN+rVV10 at one k-point, without spin. A cell counts as relaxed if no force is over 0.15 eV/Å. A learned potential proposes how the ions follow a strain or a field, and directions in which it slides are pinned. That can leave one cell's modulus a fifth too high. The moduli are Voigt's averages, an upper bound. Neighbours are counted within 1.32 times the cation's usual distance to its three nearest anions, and their means are over the cations. The mean bond length averages each kind of bond's median. The formation energy is from the elements' crystals and molecules, whose runs had their own cutoff and k-meshes, with no correction. The electrons' responses are plain r²SCAN's. The spectrum is of independent electrons on a finer mesh, with the empty bands raised by HSE06's shift. Tauc's line is fitted where α is 30,000 to 200,000 per cm, and no gap is given where it ends well below the cells' lowest transitions. The index is at 633 nm, from ε∞ in a finite field, with that spectrum's dispersion.", "check_against_measurements": {"summary": "Against measurements on dense films and bulk glasses of oxides and oxynitrides, this method's mean error, and its root-mean-square error in a change, were: density 1% low and 5% (45 cases); Young's modulus 18% low and 21% (29 cases); index 1% high and 3% (34 cases); dielectric constant κ 3% low and 37% (76 cases); Tauc gap 13% low and 23% (31 cases, and 1 with no value). Over amorphous materials of all sorts, they were 1% high and 2% for 50 bond lengths, and 1% high and 13% for 53 coordination numbers. No formation energy or thermal conductivity was compared.", "properties": {"density": {"bar": "met", "least_change_taken_as_resolved": "12%"}, "Young's modulus": {"bar": "missed, with an error in a change of 21% (23% among films), against a bar of 11% and 64% for predicting no change", "least_change_taken_as_resolved": "26%"}, "refractive index": {"bar": "missed, with an error in a change of 4.1% among films, against a bar of 3.5% and 19% for predicting no change", "least_change_taken_as_resolved": "7%"}, "dielectric constant κ": {"bar": "missed, with an error in a change of 37% (45% among films), against a bar of 15% and 90% for predicting no change", "least_change_taken_as_resolved": "57%"}, "Tauc gap": {"bar": "missed, with an error in a change of 23%, against a bar of 9% and 39% for predicting no change", "least_change_taken_as_resolved": "26%"}, "mean bond length": {"bar": "missed, with an error in a change of 2.7% among films, against a bar of 2% and 22% for predicting no change", "least_change_taken_as_resolved": "4%"}, "mean coordination number": {"bar": "missed, with an error in a change of 13% (15% among films), against a bar of 10% and 69% for predicting no change", "least_change_taken_as_resolved": "17%"}}}, "atoms_in_the_cell": {"Hf": 6, "O": 63, "Y": 26, "Zr": 6}, "density_g_per_cm3": 5.909, "youngs_modulus_gpa": 100.472, "mean_coordination": 6.289, "mean_bond_length_angstrom": 2.242, "formation_energy_ev_per_atom": -3.778, "static_dielectric_constant": 20.735, "refractive_index": 2.037, "tauc_gap_ev": 5.413, "bulk_modulus_gpa": 103.142, "shear_modulus_gpa": 37.555, "electronic_dielectric_constant": 4.025, "hse06_gap_between_levels_at_gamma_ev": 4.994, "failures": [], "structure_from_the_learned_potential": {"cubic_cell_side_angstrom": 11.148, "positions_angstrom": {"Hf": [[5.128, 10.283, 10.609], [4.354, 6.567, 4.878], [6.492, 5.464, 7.44], [1.014, 3.171, 7.711], [9.741, 7.935, 6.841], [9.917, 6.958, 1.426]], "O": [[4.633, 3.394, 0.686], [9.043, 0.679, 5.173], [4.961, 4.857, 5.932], [10.76, 3.591, 8.92], [3.197, 10.83, 3.086], [7.947, 7.871, 0.564], [0.874, 4.876, 6.474], [6.259, 0.668, 9.475], [8.339, 5.99, 2.488], [1.167, 2.081, 0.248], [2.451, 2.43, 5.915], [3.242, 7.273, 6.39], [6.684, 10.213, 6.955], [5.801, 5.552, 3.543], [4.56, 8.871, 0.906], [0.581, 10.862, 5.731], [10.651, 2.631, 6.27], [1.138, 10.927, 10.245], [7.239, 2.6, 0.293], [2.815, 5.696, 3.773], [7.583, 4.631, 5.779], [0.461, 7.721, 6.141], [7.448, 3.056, 2.993], [9.641, 6.238, 5.427], [5.746, 0.225, 3.697], [0.542, 1.23, 8.171], [8.573, 10.895, 2.853], [2.562, 4.308, 8.704], [10.62, 3.637, 3.471], [5.179, 6.415, 8.656], [4.145, 6.203, 1.301], [6.668, 8.608, 3.167], [6.048, 7.201, 5.909], [4.197, 10.026, 8.836], [3.972, 8.256, 3.768], [0.458, 6.194, 2.221], [8.905, 8.751, 5.084], [4.738, 2.904, 3.33], [5.71, 3.711, 8.348], [3.448, 1.687, 8.508], [9.824, 8.766, 2.211], [1.568, 8.932, 8.071], [6.399, 10.72, 1.112], [2.353, 4.484, 0.528], [7.003, 5.361, 0.089], [7.818, 7.273, 7.785], [0.195, 0.674, 2.974], [1.545, 9.173, 1.105], [3.945, 0.66, 0.395], [8.088, 4.685, 8.506], [9.712, 2.589, 1.003], [2.235, 7.031, 9.956], [5.48, 2.149, 5.88], [3.621, 10.778, 6.22], [2.132, 2.982, 2.791], [1.13, 8.351, 3.821], [8.894, 1.294, 8.442], [9.725, 5.148, 0.339], [9.713, 9.828, 7.637], [9.202, 10.746, 10.834], [10.36, 6.523, 8.19], [6.503, 9.068, 9.731], [10.293, 7.641, 10.743]], "Y": [[0.849, 2.313, 4.436], [5.511, 8.407, 7.809], [2.179, 9.113, 5.595], [0.549, 6.13, 4.53], [5.2, 0.565, 7.528], [7.765, 6.826, 4.469], [1.533, 6.639, 7.856], [6.245, 6.877, 1.542], [7.422, 10.365, 4.8], [2.413, 7.569, 2.141], [0.887, 8.758, 10.243], [1.82, 0.152, 1.353], [10.614, 9.901, 3.869], [9.317, 1.779, 3.021], [3.763, 5.696, 10.312], [5.778, 1.744, 1.607], [3.086, 2.534, 10.543], [3.866, 1.165, 4.557], [2.18, 10.949, 8.217], [0.391, 3.894, 1.379], [8.029, 10.415, 8.932], [10.607, 1.382, 10.213], [9.658, 4.607, 6.938], [3.937, 3.467, 7.169], [8.633, 6.488, 9.804], [7.322, 2.704, 9.343]], "Zr": [[10.192, 0.619, 6.817], [4.952, 9.753, 2.692], [8.173, 4.173, 1.209], [6.217, 3.684, 4.565], [8.297, 9.785, 1.186], [3.578, 4.317, 2.222]]}}, "structure_relaxed_by_dft": {"cubic_cell_side_angstrom": 11.154, "positions_angstrom": {"Hf": [[5.133, 10.289, 10.612], [4.355, 6.571, 4.876], [6.501, 5.469, 7.438], [1.01, 3.17, 7.72], [9.749, 7.932, 6.838], [9.916, 6.965, 1.416]], "O": [[4.636, 3.389, 0.676], [9.043, 0.695, 5.18], [4.962, 4.859, 5.923], [10.749, 3.579, 8.937], [3.197, 10.838, 3.093], [7.97, 7.866, 0.559], [0.861, 4.878, 6.491], [6.264, 0.659, 9.493], [8.341, 5.998, 2.486], [1.156, 2.08, 0.263], [2.436, 2.43, 5.941], [3.247, 7.272, 6.395], [6.691, 10.222, 6.97], [5.806, 5.576, 3.552], [4.57, 8.864, 0.905], [0.584, 10.873, 5.737], [10.656, 2.633, 6.281], [1.158, 10.945, 10.244], [7.248, 2.601, 0.287], [2.815, 5.697, 3.777], [7.592, 4.642, 5.784], [0.466, 7.731, 6.142], [7.452, 3.062, 2.991], [9.647, 6.252, 5.433], [5.749, 0.223, 3.701], [0.535, 1.231, 8.181], [8.576, 10.897, 2.867], [2.562, 4.305, 8.722], [10.63, 3.635, 3.47], [5.176, 6.405, 8.648], [4.143, 6.198, 1.308], [6.68, 8.617, 3.159], [6.05, 7.2, 5.915], [4.193, 10.041, 8.841], [3.981, 8.267, 3.78], [0.452, 6.205, 2.221], [8.915, 8.766, 5.084], [4.747, 2.909, 3.329], [5.733, 3.69, 8.321], [3.458, 1.694, 8.51], [9.831, 8.77, 2.213], [1.575, 8.938, 8.066], [6.398, 10.725, 1.115], [2.357, 4.48, 0.534], [6.991, 5.362, 0.09], [7.828, 7.279, 7.776], [0.186, 0.672, 2.97], [1.54, 9.181, 1.109], [3.949, 0.654, 0.398], [8.093, 4.696, 8.515], [9.712, 2.6, 1.005], [2.249, 7.042, 9.963], [5.474, 2.159, 5.876], [3.636, 10.793, 6.222], [2.144, 2.965, 2.81], [1.134, 8.352, 3.822], [8.893, 1.28, 8.442], [9.726, 5.157, 0.341], [9.723, 9.829, 7.644], [9.197, 10.744, 10.852], [10.368, 6.529, 8.193], [6.496, 9.057, 9.734], [10.315, 7.649, 10.741]], "Y": [[0.843, 2.297, 4.441], [5.496, 8.413, 7.806], [2.195, 9.117, 5.592], [0.555, 6.137, 4.533], [5.208, 0.582, 7.535], [7.77, 6.836, 4.467], [1.535, 6.651, 7.864], [6.247, 6.881, 1.536], [7.425, 10.381, 4.811], [2.415, 7.573, 2.138], [0.899, 8.773, 10.243], [1.818, 0.152, 1.36], [10.619, 9.901, 3.871], [9.315, 1.775, 3.018], [3.777, 5.695, 10.324], [5.787, 1.749, 1.599], [3.078, 2.528, 10.554], [3.864, 1.174, 4.556], [2.184, 10.967, 8.205], [0.388, 3.905, 1.382], [8.029, 10.402, 8.938], [10.607, 1.376, 10.23], [9.665, 4.608, 6.942], [3.933, 3.487, 7.176], [8.648, 6.495, 9.806], [7.347, 2.709, 9.345]], "Zr": [[10.193, 0.615, 6.827], [4.955, 9.763, 2.689], [8.176, 4.178, 1.213], [6.217, 3.696, 4.567], [8.293, 9.782, 1.2], [3.579, 4.313, 2.227]]}}, "run_times": ["melt and quench on the learned potential PET-MAD-S 1.6 (with VASP's single points, to correct its pressure), 6 runs (98 to 101 atoms): 7,361 to 13,217 s each on 4 vCPUs (AMD EPYC).", "r²SCAN+rVV10 relaxation in VASP, 6 runs (98 to 101 atoms): 458 to 874 s each on 16 vCPUs (AMD EPYC).", "r²SCAN response to a field in VASP, 4 runs (98 to 101 atoms): 2,199 to 2,525 s each on 16 vCPUs (AMD EPYC).", "r²SCAN+rVV10 force constants in VASP, 4 runs (98 to 101 atoms): 825 to 919 s each on 16 vCPUs (AMD EPYC).", "r²SCAN+rVV10 elastic constants in VASP, 6 runs (98 to 101 atoms): 1,203 to 2,066 s each on 16 vCPUs (AMD EPYC).", "HSE06 levels in VASP, 4 runs (98 to 101 atoms): 204 to 526 s each on 16 vCPUs (AMD EPYC, Intel Xeon).", "r²SCAN optical spectrum in VASP, 4 runs (98 to 101 atoms): 588 to 1,241 s each on 16 vCPUs (AMD EPYC, Intel Xeon)."]}